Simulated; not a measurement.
{"formula": "Li2O", "space_group": "Fm-3m", "property": "quasiparticle band gap", "method": {"name": "G₀W₀ from r²SCAN, without phonons or spin–orbit coupling", "program": "dft", "known_error": "In our tests on 11 crystals to which it gave over 7 eV, G₀W₀ from r²SCAN missed the measured band gap by 0.45 eV on average and by up to 0.9, and was too wide in all five oxides and too narrow in three of four fluorides."}, "notes": ["Excitons absorb light below this gap: by some tens of meV in a covalent semiconductor, by up to several tenths of an eV in an oxide, and by 1 to 4 eV where molecular ions or separate groups, such as NO₂⁻ or VO₄³⁻, hold them.", "The DFT code gives the quasiparticle levels, and our own scripts extrapolate them in plane waves and k-points and interpolate them onto a denser mesh of k-points."], "values": {"band_gap_eV": 8.2, "gap_type": "indirect", "valence_top_at": "Γ", "conduction_bottom_at": "X", "least_direct_gap_eV": 8.72, "least_direct_gap_at": "Γ", "numerical_error_eV": 0.07, "quasiparticle_weight_at_valence_top": 0.79, "quasiparticle_weight_at_conduction_bottom": 0.86, "gap_between_the_same_states_in_r²SCAN_eV": 5.77, "gap_between_the_same_states_with_bare_exchange_eV": 14.9}, "measured": ["The measured band gap is 8 eV, at an unstated temperature, taken here to be of the form with space group Fm-3m (quoted by Das et al., arXiv:1807.05623, 2018).", "A measured gap includes the effects of vibrations and of spin–orbit coupling, which usually narrow it, and an optical one is lower again by the exciton's binding. Where the gap is indirect, a value that isn't said to be direct or indirect may be the lowest direct gap.", "Measured: band gap 8.0 eV.", "Measured: band gap 8.0 eV (single crystal)."], "structure": {"cell": {"a": 4.573}, "sites": [["Li", "8c", 0.25, 0.25, 0.25], ["O", "4a", 0, 0, 0]], "relaxed_in": "r²SCAN", "starting_structure": "a measured one from the Crystallography Open Database"}, "ground_state": {"method": "r²SCAN", "program": "dft", "energy_above_hull_meV_per_atom": 0, "band_gap_eV": 5.77, "magnetic_order": "none"}, "notes_on_the_results": {"notes": ["On 512 k-points, with the screening and the empty bands cut off at 100 eV, G₀W₀'s gap is an unconverged 7.48 eV. Extrapolating the mesh, from 128 and 512 points, changes that by −0.01 eV. Extrapolating the basis, by runs with harder PAW files and cutoffs of up to 600 eV on a coarser mesh, changes it by +0.72 eV. The numerical error is about ±0.07 eV, mostly from the basis."]}, "run_times": {"this_property": ["G₀W₀@r²SCAN quasiparticle energies with their ground state, 6 runs (3 atoms): from 3 s (16 k-points, 60 bands, 100 eV screening cutoff) to 89 s (8×8×8 k-mesh, 60 bands, 100 eV screening cutoff) on 4 vCPUs (Intel Xeon), summing to 3.1 min.", "r²SCAN single point with band energies (3 atoms, 7×7×7 k-mesh, bands at 25 k-points): 2 s on 4 vCPUs (Intel Xeon).", "Together these used 13 vCPU-minutes."]}}